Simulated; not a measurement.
{"formula": "RhIrPt", "space_group": "P3m1", "property": "orbital make-up of the electronic states", "method": {"name": "r²SCAN, with Löwdin's projections of the states", "program": "our DFT code", "known_error": "In our tests on 61 crystals, our DFT code and VASP agreed within 0.05 eV on a centre and 1 point on a share nine times in ten, but another choice of orbitals often changes a share by 10 to 60% of itself, and typically moves a centre by 0.1 eV, or by 0.3 for an early metal's d and 0.7 for a metal's p."}, "notes": ["Our DFT code projects the states on free atoms' orbitals, made orthogonal by Löwdin's method, and our own script averages over energy, so counts and shares are approximate.", "A shell's centre is the mean energy of the middle 80% of its filled states, over all its element's atoms, and its marks are the means around their 10% and 90% points. Its count includes its share of the bonds, so a formally empty shell has one too.", "Energies are from the Fermi level, and states are counted down to −12 eV. A shell may have gaps between its marks, so its centre is a mean and needn't be a level. Weight in a distant band can pull a mark far out, and the centre too.", "Densities of states are of both spins, and are converged to about 5%, except beside narrow peaks and in dips. Those at the Fermi level are averaged over about 0.1 eV, so beside a steep edge they take in its tail.", "The rest of the states lies in shells that aren't named, such as most elements' outer s, or in no orbital, as between the atoms. Most metals' empty p shells aren't projected on, so their neighbours' counts and shares take in part of that weight.", "These states are calculated without spin–orbit coupling, which would split Ir 5d and Pt 5d."], "values": {"filled_shells": {"Rh 4d": {"electrons_per_atom": 8.1, "centre_eV": -3.15, "lower_mark_eV": -5.9, "upper_mark_eV": -0.7}, "Ir 5d": {"electrons_per_atom": 7.8, "centre_eV": -3.76, "lower_mark_eV": -6.6, "upper_mark_eV": -0.8}, "Pt 5d": {"electrons_per_atom": 8.9, "centre_eV": -3.92, "lower_mark_eV": -6.6, "upper_mark_eV": -1.1}}, "states_at_the_fermi_level_per_eV_per_atom": 1.31, "mean_states_per_eV_per_atom_in_ranges_from_the_fermi_level": {"−1.5 to 0 eV": 1.05, "−0.3 to 0 eV": 1.11, "0 to 0.3 eV": 1.5, "0 to 1.5 eV": 0.92}, "shares_at_the_fermi_level_percent": {"Rh 4d": 38, "Ir 5d": 30, "Pt 5d": 28, "the rest": 4}, "states_at_the_fermi_level_per_eV_per_atom_of_its_element": {"Rh 4d": 1.5, "Ir 5d": 1.16, "Pt 5d": 1.1}}, "structure": {"cell": {"a": 2.732, "c": 6.687}, "sites": [["Rh", "1a", 0, 0, 0], ["Ir", "1b", "1/3", "2/3", 0.3185], ["Pt", "1c", "2/3", "1/3", 0.6602]], "relaxed_in": "r²SCAN", "starting_structure": "a calculated one from the Alexandria database"}, "ground_state": {"method": "r²SCAN", "program": "our DFT code", "energy_above_hull_meV_per_atom": 45, "magnetic_order": "none"}, "notes_on_the_results": {"notes": ["Within 1.5 eV of the Fermi level the density of states, per eV and atom and averaged over about 0.1 eV, is highest (1.67) at +0.30 eV. Within 1.5 eV of the Fermi level it is lowest (0.26) at the upper end of that range."]}, "run_times": {"this_property": ["Our DFT code, r²SCAN single point with density of states (3 atoms, 1,350 k-points, 7,840-point k-mesh for the density of states): 69 s on 4 vCPUs (Intel Xeon)."]}}